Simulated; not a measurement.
{"material": "amorphous SiO₂/largely crystalline HfO₂ with an oxide layer of 75% Lu and 25% W", "family": "dipole layers between amorphous silica and largely crystalline hafnia", "design": {"dopant": "W", "codopant": "Lu", "share": 75}, "added_cations_1e14_per_cm2": {"Lu": 5.44, "W": 1.81}, "method": "Learned potentials made this structure. NEP89 quenched the two films, and PET-MAD relaxed them, and then, with every mass set to 25 u, melted the middle of the stack at 5000 K, held it at 3200 K for 4.5 ps, cooled it to 1400 K in 9 ps and then to 100 K, and relaxed it. r²SCAN at 500 eV (PAW, Γ point, dipole correction) then relaxed it for up to 12 steps, towards 0.12 eV/Å. Atoms tagged 0 stayed where the potentials put them, and those tagged 2 moved as one body. The undoped stacks' and crystalline oxides' values were calculated beforehand in the DFT code, with the same PAW files. A threshold shift is the vacuum step of a blank, which is the same stack with a layer of HfO₂, less this stack's.", "check_against_measurements": "This method missed its check: for six elements, differences between mean shifts were 0.32 V off, where 0.25 was allowed and predicting no change gives 0.44. That supports a large change's direction, and not its size. The other quantities are unchecked. No measured shift was compared for Lu. No measured shift was compared for W.", "limits": "There is no silicon channel, gate metal or fixed charge, and the layer was put at the interface by hand. The potentials have no explicit long-range electrostatics. PET-MAD's energies favour large dipoles more than r²SCAN's do, so it probably exaggerates differences between layers. The slab's free faces can set its gap. The melt's height is fixed by an assumed volume for each oxide, which the added thickness mostly repeats.", "note": "This is one small glass. Its step scatters from glass to glass by 0.6 to 1.2 V, depending on the layer, so only the mean of many is a prediction. A state's shares are as the DFT code divides it among the atoms, and another division would give other shares.", "zero_of_the_shifts": "The blank only adds HfO₂ to HfO₂, which should shift nothing, yet its vacuum step lies 0.26 ± 0.05 V from that of the stack with no layer, for an unknown cause. So the zero of these shifts is unsure by about that much, and those from the blank were mostly more negative than the measured ones. This layer's mean shift is negative from the blank and positive from the stack with no layer, so the calculation doesn't show which way it moves a threshold.", "threshold_shift_of_all_cells_V": {"mean": -0.104, "standard_error": 0.07, "cells": 127, "mean_from_the_stack_with_no_layer": 0.164}, "r2SCAN": {"vacuum_step_hafnia_less_silica_eV": -0.812, "slab_gap_eV": 2.679, "highest_filled_state_shares": {"Si": 0.0, "O": 0.85, "Hf": 0.01, "Lu": 0.14, "W": 0.0}, "lowest_empty_state_shares": {"Si": 0.01, "O": 0.39, "Hf": 0.0, "Lu": 0.04, "W": 0.56}, "threshold_shift_V": -0.592, "largest_force_left_eV_per_angstrom": 0.104, "dopants": {"Lu": {"effective_coordination_number": 5.17, "oxygen_bond_angstrom": 2.222, "share_of_its_oxygens_on_Si": 0.24, "share_of_its_oxygens_on_Hf": 0.56}, "W": {"effective_coordination_number": 4.48, "oxygen_bond_angstrom": 1.837, "share_of_its_oxygens_on_Si": 0.3, "share_of_its_oxygens_on_Hf": 0.2}}, "Si_O_Si_bridges": 44, "oxygens_on_one_Si": 8, "O_O_bonds": 0}, "structure_from_the_learned_potentials": {"cell_angstrom": [10.5, 10.5, 29.0], "elements": "Si O Si O O Si Si O Si O O O O Si O Si O O O O Si O Si O O Si Si Si O O O O Si O O Si O O O Si O O O Si O Si O O O O O O O Si Si O O O O O O O Si Si Si O Si O O Si O O O Hf O O O Hf Hf O Hf O O O O O O O O O O Hf O O O Hf O O O Hf O O O O O Hf O O O Hf O Hf O Hf Hf O Hf O O O O O Hf Hf O Hf Hf O O O Hf O Hf Hf O O Hf O O O Hf O Hf Hf Lu O O Lu W O W O O O O O O O O Lu O O Lu O Lu O Lu", "tags": "00001100011011111111101000011110101011010100110101001100111000000000110012211121221212212221111111212211222122122122121112221111221221122122211111111111111111111111111", "positions_angstrom": [[4.75, 7.036, 8.416], [2.42, 5.132, 5.67], [0.911, 1.338, 5.935], [9.968, 1.146, 5.166], [8.427, 0.856, 11.771], [7.294, 5.631, 9.07], [4.015, 5.354, 6.048], [6.361, 6.863, 8.626], [9.177, 10.267, 5.599], [10.29, 8.11, 9.668], [3.136, 1.551, 11.436], [8.077, 5.046, 7.769], [2.08, 3.737, 10.427], [4.294, 0.604, 10.844], [6.234, 4.626, 9.808], [0.288, 8.11, 11.239], [0.454, 1.764, 11.623], [6.532, 5.305, 12.671], [4.545, 0.91, 9.266], [2.194, 8.805, 9.041], [1.356, 4.615, 9.217], [4.184, 5.686, 7.657], [3.044, 8.394, 10.362], [8.884, 2.545, 7.881], [4.571, 6.675, 5.26], [6.017, 2.934, 6.023], [1.333, 4.062, 6.264], [7.055, 1.441, 11.113], [8.246, 7.782, 13.277], [1.98, 0.308, 15.861], [3.866, 9.581, 11.033], [9.097, 10.41, 7.239], [9.568, 5.406, 11.082], [2.568, 8.235, 5.279], [1.841, 3.088, 13.178], [8.727, 3.839, 6.908], [6.74, 2.317, 18.164], [7.083, 1.224, 9.502], [7.56, 3.459, 5.818], [6.126, 4.335, 11.386], [10.188, 4.301, 6.27], [9.293, 4.478, 12.353], [1.618, 2.688, 5.429], [0.97, 7.788, 8.632], [1.524, 6.237, 8.886], [9.937, 0.545, 11.2], [4.386, 8.223, 7.356], [6.324, 9.83, 18.127], [6.209, 0.022, 7.275], [9.847, 0.612, 9.612], [0.701, 8.116, 7.097], [10.209, 9.089, 5.079], [10.344, 4.618, 9.847], [1.938, 2.621, 11.628], [6.171, 10.5, 5.645], [0.667, 1.459, 7.535], [8.28, 6.009, 10.287], [4.083, 9.535, 16.974], [4.103, 7.26, 9.884], [5.818, 1.536, 5.184], [7.659, 10.104, 5.069], [1.819, 3.884, 7.785], [4.148, 8.184, 5.733], [5.887, 1.155, 8.384], [1.2, 8.951, 5.793], [4.926, 4.071, 5.63], [9.696, 1.158, 8.125], [5.078, 9.391, 5.144], [4.567, 3.763, 18.826], [2.455, 9.477, 16.799], [1.77, 10.483, 5.805], [5.759, 2.565, 7.594], [4.552, 3.143, 14.205], [4.329, 2.481, 23.507], [0.329, 9.484, 21.918], [4.296, 0.933, 19.679], [5.866, 9.589, 14.79], [5.226, 9.745, 19.829], [6.995, 7.731, 22.404], [7.508, 0.364, 16.307], [4.332, 5.979, 23.506], [3.186, 0.731, 23.928], [6.815, 4.253, 20.317], [5.628, 7.729, 23.876], [0.964, 5.151, 17.661], [0.331, 5.983, 21.918], [5.579, 9.483, 21.92], [10.078, 9.288, 15.558], [0.376, 4.23, 23.873], [8.105, 2.481, 22.115], [8.107, 5.981, 22.113], [2.639, 3.983, 18.355], [6.869, 7.368, 20.266], [0.649, 2.734, 15.565], [1.438, 0.795, 20.357], [0.732, 5.966, 19.664], [5.994, 5.941, 18.323], [6.043, 5.212, 15.121], [8.435, 4.231, 23.926], [0.155, 2.504, 19.822], [5.576, 2.482, 21.92], [3.187, 7.732, 23.928], [8.071, 4.816, 17.486], [9.494, 0.966, 14.376], [0.326, 2.48, 21.916], [9.581, 2.48, 23.503], [3.185, 4.232, 23.931], [10.269, 6.157, 15.661], [5.627, 4.23, 23.876], [9.584, 9.48, 23.506], [6.848, 0.674, 20.263], [9.58, 5.98, 23.503], [0.379, 0.732, 23.875], [4.809, 6.305, 19.873], [1.744, 4.231, 22.402], [2.857, 9.482, 22.116], [7.888, 5.741, 19.34], [5.58, 5.98, 21.919], [5.702, 0.733, 11.658], [8.85, 3.961, 15.07], [1.197, 7.834, 20.276], [8.438, 0.733, 23.931], [4.331, 9.481, 23.505], [6.994, 0.731, 22.405], [10.354, 9.589, 11.79], [0.409, 9.722, 19.716], [9.64, 7.808, 16.816], [3.151, 4.142, 16.393], [2.854, 2.482, 22.118], [2.858, 5.98, 22.116], [5.642, 2.416, 19.835], [5.627, 0.733, 23.878], [1.744, 0.73, 22.401], [9.786, 3.988, 16.806], [1.642, 9.702, 18.164], [8.106, 9.481, 22.122], [1.746, 7.731, 22.402], [9.455, 0.87, 19.88], [8.437, 7.728, 23.93], [0.378, 7.732, 23.874], [6.993, 4.231, 22.402], [4.18, 8.103, 19.855], [10.396, 0.727, 16.093], [8.02, 0.666, 18.421], [8.161, 6.034, 14.299], [10.302, 6.69, 11.788], [7.958, 7.672, 15.95], [6.054, 4.186, 17.112], [4.858, 4.801, 13.746], [1.602, 4.102, 20.298], [5.676, 10.42, 16.325], [4.807, 1.455, 16.086], [2.915, 5.886, 19.134], [9.638, 4.374, 19.611], [2.061, 8.003, 16.254], [9.382, 2.018, 17.446], [1.909, 7.966, 11.432], [9.462, 9.636, 18.072], [1.358, 2.481, 18.231], [2.775, 2.349, 15.218], [4.57, 4.284, 11.877], [6.966, 2.966, 11.597], [1.923, 6.024, 15.804], [9.572, 6.899, 18.764], [8.168, 9.4, 14.443], [3.432, 5.796, 14.098], [10.036, 2.906, 13.649]]}, "structure_after_r2SCAN": {"cell_angstrom": [10.5, 10.5, 29.0], "elements": "Si O Si O O Si Si O Si O O O O Si O Si O O O O Si O Si O O Si Si Si O O O O Si O O Si O O O Si O O O Si O Si O O O O O O O Si Si O O O O O O O Si Si Si O Si O O Si O O O Hf O O O Hf Hf O Hf O O O O O O O O O O Hf O O O Hf O O O Hf O O O O O Hf O O O Hf O Hf O Hf Hf O Hf O O O O O Hf Hf O Hf Hf O O O Hf O Hf Hf O O Hf O O O Hf O Hf Hf Lu O O Lu W O W O O O O O O O O Lu O O Lu O Lu O Lu", "tags": "00001100011011111111101000011110101011010100110101001100111000000000110012211121221212212221111111212211222122122122121112221111221221122122211111111111111111111111111", "positions_angstrom": [[4.75, 7.036, 8.416], [2.42, 5.132, 5.67], [0.911, 1.338, 5.935], [9.968, 1.146, 5.166], [8.402, 0.837, 11.758], [7.308, 5.644, 9.058], [4.015, 5.354, 6.048], [6.361, 6.863, 8.626], [9.177, 10.267, 5.599], [10.288, 8.091, 9.667], [3.119, 1.558, 11.394], [8.077, 5.046, 7.769], [2.034, 3.748, 10.395], [4.274, 0.594, 10.826], [6.31, 4.583, 9.784], [0.264, 8.09, 11.246], [0.446, 1.744, 11.582], [6.514, 5.383, 12.572], [4.539, 0.891, 9.247], [2.183, 8.817, 9.042], [1.351, 4.638, 9.185], [4.184, 5.686, 7.657], [3.026, 8.388, 10.362], [8.884, 2.545, 7.881], [4.571, 6.675, 5.26], [6.017, 2.934, 6.023], [1.333, 4.062, 6.264], [7.026, 1.438, 11.115], [8.232, 7.936, 13.178], [1.925, 0.383, 15.551], [3.839, 9.578, 11.034], [9.097, 10.41, 7.239], [9.555, 5.419, 10.988], [2.568, 8.235, 5.279], [1.819, 3.143, 13.092], [8.727, 3.839, 6.908], [6.51, 2.349, 17.911], [7.075, 1.245, 9.503], [7.56, 3.459, 5.818], [6.129, 4.336, 11.359], [10.188, 4.301, 6.27], [9.243, 4.398, 12.149], [1.618, 2.688, 5.429], [0.97, 7.788, 8.632], [1.56, 6.254, 8.868], [9.917, 0.53, 11.192], [4.386, 8.223, 7.356], [6.145, 9.826, 17.901], [6.209, 0.022, 7.275], [9.828, 0.592, 9.602], [0.701, 8.116, 7.097], [10.209, 9.089, 5.079], [10.315, 4.667, 9.72], [1.909, 2.616, 11.57], [6.171, 10.5, 5.645], [0.667, 1.459, 7.535], [8.298, 6.11, 10.228], [3.863, 9.617, 16.907], [4.091, 7.26, 9.878], [5.818, 1.536, 5.184], [7.659, 10.104, 5.069], [1.819, 3.884, 7.785], [4.148, 8.184, 5.733], [5.887, 1.155, 8.384], [1.2, 8.951, 5.793], [4.926, 4.071, 5.63], [9.696, 1.158, 8.125], [5.078, 9.391, 5.144], [4.339, 3.79, 18.62], [2.267, 9.556, 16.541], [1.77, 10.483, 5.805], [5.759, 2.565, 7.594], [4.568, 3.368, 14.226], [4.078, 2.496, 23.25], [0.078, 9.5, 21.662], [4.085, 0.941, 19.41], [5.654, 9.585, 14.62], [4.993, 9.744, 19.566], [6.744, 7.746, 22.148], [7.276, 0.442, 16.107], [4.081, 5.995, 23.249], [2.935, 0.747, 23.672], [6.604, 4.272, 20.063], [5.377, 7.745, 23.62], [0.773, 5.181, 17.43], [0.08, 5.998, 21.662], [5.328, 9.499, 21.664], [9.926, 9.43, 15.52], [0.125, 4.246, 23.617], [7.854, 2.496, 21.859], [7.856, 5.997, 21.857], [2.427, 4.019, 18.142], [6.593, 7.396, 20.007], [0.55, 2.864, 15.455], [1.216, 0.785, 20.088], [0.505, 5.982, 19.424], [5.714, 5.96, 18.074], [5.886, 5.54, 14.97], [8.184, 4.246, 23.67], [-0.046, 2.488, 19.538], [5.326, 2.498, 21.663], [2.936, 7.747, 23.671], [7.775, 4.844, 17.212], [9.434, 1.052, 14.314], [0.075, 2.495, 21.659], [9.33, 2.495, 23.247], [2.934, 4.247, 23.675], [10.07, 6.297, 15.494], [5.376, 4.245, 23.62], [9.333, 9.495, 23.25], [6.617, 0.692, 20.021], [9.329, 5.995, 23.247], [0.128, 0.747, 23.619], [4.564, 6.348, 19.642], [1.493, 4.247, 22.146], [2.606, 9.497, 21.86], [7.61, 5.75, 19.052], [5.329, 5.996, 21.662], [5.68, 0.71, 11.642], [8.719, 4.049, 14.907], [0.96, 7.867, 19.989], [8.187, 0.748, 23.674], [4.08, 9.497, 23.249], [6.743, 0.746, 22.149], [10.353, 9.584, 11.776], [0.134, 9.735, 19.497], [9.431, 7.908, 16.694], [3.038, 4.266, 16.218], [2.604, 2.497, 21.861], [2.607, 5.995, 21.86], [5.416, 2.424, 19.578], [5.376, 0.748, 23.621], [1.493, 0.746, 22.145], [9.569, 4.054, 16.693], [1.167, 9.857, 17.713], [7.855, 9.497, 21.866], [1.495, 7.746, 22.146], [9.222, 0.9, 19.702], [8.186, 7.744, 23.674], [0.127, 7.748, 23.618], [6.742, 4.246, 22.146], [3.907, 8.136, 19.626], [10.418, 0.846, 16.021], [7.799, 0.688, 18.232], [8.043, 6.2, 14.247], [10.31, 6.644, 11.774], [7.765, 7.811, 15.82], [5.739, 4.216, 16.827], [4.767, 4.997, 13.609], [1.348, 4.104, 20.046], [5.469, 10.441, 16.136], [4.592, 1.467, 15.862], [2.672, 5.908, 18.941], [9.422, 4.341, 19.213], [1.96, 8.063, 16.007], [9.251, 2.05, 17.328], [1.888, 7.956, 11.424], [9.089, 9.552, 18.054], [1.233, 2.442, 17.983], [2.704, 2.455, 15.03], [4.551, 4.343, 11.785], [6.903, 2.944, 11.642], [1.735, 6.089, 15.574], [9.333, 6.873, 18.559], [8.077, 9.578, 14.323], [3.274, 5.917, 13.885], [9.943, 2.966, 13.568]]}, "run_times": ["melt and quench of 2 cells with the learned potential PET-MAD, 64 runs (167 atoms): 3,317 to 6,830 s each on 4 vCPUs (AMD EPYC).", "r²SCAN relaxation, 128 runs (167 atoms): 148 to 882 s each on 16 vCPUs (AMD EPYC, Intel Xeon).", "HSE06 single point, 4 runs (167 atoms): 535 to 853 s each on 16 vCPUs (AMD EPYC, Intel Xeon)."]}